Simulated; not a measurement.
{"formula": "CaNb2O6", "space_group": "Pbcn", "property": "relaxed structure and ground state", "method": {"name": "HSEsol", "program": "dft", "in_general": "The crystal is relaxed with density functional theory in a plane-wave PAW code, using HSEsol, a hybrid of PBEsol with a quarter of exact exchange at short range, with spin. DFT starts from a learned potential's guess (PET-MAD or PET-OMat) where that lies near the starting structure, and from the starting structure too where the guess goes far. A few collinear magnetic orders are tried wherever a moment survives, and the relaxation keeps the starting symmetry unless such an order lowers it. All this is at 0 K, for perfectly ordered crystals, without zero-point energy, spin–orbit coupling, a Hubbard U or long-range dispersion forces. Here r²SCAN relaxes each crystal first and searches its magnetic orders. HSEsol then relaxes it again on a coarser k-mesh, and its energy is corrected to the usual mesh by the change that r²SCAN shows between the two. In HSE06, where we tested it, that leaves an error of about 2 meV per atom in an insulator, and up to 20 in a metal. Where both functionals give a crystal no moments and a gap of over 0.15 eV, and r²SCAN shows that the coarser mesh displaces its structure, that is corrected in the same way.", "caveats": ["HSEsol keeps HSE06's screening length, which HSE06's authors chose partly by its agreement with 13 solids' measured band gaps, and this crystal may have been among them."]}, "values": {"volume_Å3_per_atom": 12.23, "density_g_per_cm3": 4.86, "formation_energy_eV_per_atom": -3.034, "band_gap_eV": 5.4, "least_direct_gap_eV": 5.5, "magnetic_order": "none"}, "structure": {"cell": {"a": 14.889, "b": 5.722, "c": 5.166}, "sites": [["Ca", "4c", 0, 0.2204, 0.25], ["Nb", "8d", 0.1654, 0.3155, 0.7013], ["O", "8d", 0.0887, 0.1004, 0.5963], ["O", "8d", 0.1002, 0.4293, 0.9941], ["O", "8d", 0.2426, 0.3617, 0.376]], "relaxed_in": "HSEsol", "starting_structure": "a measured one from the Crystallography Open Database", "before_relaxation": {"space_group": "Pbcn", "cell": {"a": 14.926, "b": 5.752, "c": 5.204}, "sites": [["Ca", "4c", 0, 0.2244, 0.25], ["Nb", "8d", 0.1653, 0.3166, 0.7013], ["O", "8d", 0.0893, 0.0997, 0.596], ["O", "8d", 0.1003, 0.428, 0.9944], ["O", "8d", 0.2424, 0.3649, 0.3734]]}}, "measured": ["Measured at an unlisted temperature: a = 14.926 Å, b = 5.752 Å and c = 5.204 Å (Cummings and Simonsen, American Mineralogist 55, 90, 1970; COD 9000191). The relaxed volume is 1.5% smaller. In the measured cell, the relaxed fractional coordinates put every atom within 0.03 Å of its measured place."], "notes_on_the_results": {"notes": ["Relaxed CaNb₂O₆: space group Pbcn, 36 atoms in the primitive cell, 12.23 Å³ per atom, 4.86 g/cm³", "Neighbours: Ca has 8 O (6 at 2.32 to 2.40 and 2 at 2.80 Å). Nb has 6 O (5 at 1.77 to 2.05 and 1 at 2.36 Å) [NbO₆ octahedron, uneven bonds, angles 71 to 104°]. O1 has 1 Nb at 1.77 Å and 2 Ca at 2.33 and 2.40 Å. O2 has 2 Nb at 1.91 and 2.05 Å (114° apart) and 2 Ca at 2.32 and 2.80 Å. O3 has 3 Nb (1 at 1.93, 1 at 2.05 and 1 at 2.36 Å, the nearest two 135° apart). The shortest Nb–Nb distance is 3.34 Å, Ca–Nb 3.43 Å and Ca–Ca 3.61 Å.", "Formation energy: −3.034 eV per atom, from fcc Ca (space group Fm-3m), bcc Nb (space group Im-3m) and O₂ molecules.", "Magnetism: no moments.", "r²SCAN had relaxed the crystal to 12.58 Å³ per atom.", "Band gap (HSEsol): 5.40 eV, indirect, from a point near k = (0, 0, 0.33) to Γ. The least direct gap is 5.50 eV, at Γ. On this structure r²SCAN's gap is 4.32 eV, and its least direct gap is 4.42 eV. Here k is in the reciprocal axes of the conventional cell."]}, "run_times": {"this_calculation": ["r²SCAN single point, 3 runs (36 atoms): from 9 s (100 k-points) to 17 s (24 k-points, spin-polarised) on 16 vCPUs (AMD EPYC), summing to 36 s.", "r²SCAN single point (36 atoms, 9 k-points): 21 s on 4 vCPUs (AMD EPYC).", "r²SCAN relaxation (36 atoms, 24 k-points, 8 steps): 72 s on 16 vCPUs (Intel Xeon).", "HSEsol relaxation (36 atoms, 9 k-points, 7 steps): 9.2 min on 16 vCPUs (AMD EPYC).", "r²SCAN single point with band energies, 2 runs (36 atoms, 24 k-points): 17 s (bands at 11 k-points) and 47 s (bands at 48 k-points) on 16 vCPUs.", "HSEsol single point with band energies (36 atoms, 12 k-points, bands at 1 k-point): 1.8 min on 16 vCPUs (AMD EPYC).", "Together these used 3.7 vCPU-hours."]}}